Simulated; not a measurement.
{"formula": "NaCrGe2O6", "space_group": "C2/c", "property": "phonon spectrum", "method": {"name": "harmonic phonons by finite displacements in r²SCAN+U", "program": "The DFT code for the forces and phonopy 4.13 for the interpolation, with our own scripts for the force constants and sums", "known_error": "In our tests of r²SCAN on magnetic insulators, mostly with a U, the highest optical frequency at Γ, without any longitudinal shift, was typically 1% from the measured one and at worst 35% (17 crystals), and the entropy, which lacks the spins' part, up to 22% too low (4)."}, "notes": ["The force constants are from frozen waves at 6 distinct wavevectors, on a superlattice that is at least 10 Å across.", "The LO–TO splitting is from Born charges and ε∞ found by perturbation theory with PBEsol+U, on the crystal as relaxed in PBEsol+U, with a U of 2.8 eV on Cr, so the longitudinal modes and the highest frequency are less sure than the rest.", "The optical frequencies at Γ are without the shift of the longitudinal modes.", "The sums over the modes are given whether or not the crystal survives to each temperature, and leave out anharmonicity, thermal expansion and the spins' part.", "An instability between the calculated wavevectors could be missed, as could a weak one to a uniform strain.", "The Debye temperature is that of a Debye spectrum with the same mean frequency, and can lie far from the usual one, which rests on the sound waves.", "The dispersion's lines are in the reciprocal axes of the conventional cell, and run from Γ up to the wave that doubles the primitive cell. A point with * is interpolated, which is least sure for the lowest branches, and can make a real mode imaginary. At ζ = 0 the longitudinal modes have their shift for that direction.", "Wavevectors q are in the reciprocal axes of the conventional cell.", "The remaining notes are on the crystal's structure and ground state.", "In our tests on oxides, the gap in r²SCAN with a U missed measured ones by 0.5 eV on average, and was about as often too wide as too narrow.", "r²SCAN+U can choose the wrong magnetic order, or give one to a crystal that really has none."], "caution": "The crystal's structure or ground state is in some doubt; see the notes after the results.", "values": {"has_imaginary_modes": false, "highest_frequency_cm-1": 945, "optical_frequencies_at_gamma_cm-1": [91, 111, 119, 120, 139, 145, 160, 171, 174, 196, 199, 204, 211, 215, 224, 232, 233, 244, 248, 249, 250, 269, 283, 289, 291, 296, 328, 329, 354, 371, 374, 376, 409, 412, 427, 441, 459, 464, 466, 478, 493, 509, 520, 534, 552, 720, 733, 747, 772, 800, 810, 816, 822, 840, 862, 922, 926], "highest_longitudinal_frequency_at_gamma_cm-1": 945, "frequencies_at_zone_boundary_cm-1": {"q = (1, 0, 0)": [58, 83, 83, 89, 110, 131, 142, 143, 168, 177, 178, 188, 193, 200, 208, 210, 214, 231, 238, 241, 242, 249, 249, 255, 257, 258, 309, 316, 317, 324, 341, 344, 358, 370, 374, 378, 405, 410, 439, 465, 466, 472, 486, 504, 519, 529, 539, 567, 733, 745, 758, 800, 808, 810, 823, 824, 839, 913, 922, 933], "q = (1/2, 1/2, 0)": [68, 77, 77, 97, 115, 127, 131, 133, 142, 155, 171, 188, 192, 195, 200, 208, 211, 224, 228, 235, 247, 250, 252, 263, 272, 287, 288, 305, 308, 323, 330, 346, 371, 371, 387, 387, 422, 426, 442, 461, 471, 474, 474, 503, 518, 530, 531, 564, 733, 746, 755, 775, 804, 809, 815, 834, 860, 897, 927, 934], "q = (1/2, 1/2, 1/2)": [79, 102, 109, 120, 127, 131, 144, 158, 168, 169, 189, 194, 196, 203, 208, 215, 220, 221, 230, 232, 239, 244, 250, 262, 265, 271, 289, 290, 307, 315, 324, 344, 362, 364, 390, 404, 409, 418, 435, 449, 472, 477, 486, 503, 536, 538, 544, 548, 729, 732, 764, 764, 802, 804, 836, 843, 899, 899, 910, 913], "q = (0, 0, 1/2)": [92, 92, 116, 116, 124, 124, 139, 139, 171, 171, 177, 177, 194, 194, 201, 201, 215, 215, 234, 234, 243, 243, 250, 250, 272, 272, 297, 297, 311, 311, 341, 341, 374, 374, 386, 386, 413, 413, 441, 441, 480, 480, 505, 505, 532, 532, 543, 543, 730, 730, 762, 762, 804, 804, 830, 830, 896, 896, 914, 914], "q = (1, 0, 1/2)": [100, 100, 128, 128, 140, 140, 159, 159, 176, 176, 183, 183, 191, 191, 211, 211, 214, 214, 231, 231, 239, 239, 264, 264, 275, 275, 300, 300, 309, 309, 330, 330, 373, 373, 387, 387, 406, 406, 453, 453, 458, 458, 502, 502, 516, 516, 560, 560, 735, 735, 764, 764, 804, 804, 848, 848, 902, 902, 908, 908]}, "dispersion_cm-1": {"(ζ, 0, 0)": {"ζ = 0": [0, 0, 0, 91, 111, 120, 120, 139, 149, 160, 171, 174, 196, 199, 204, 213, 216, 224, 233, 244, 247, 249, 250, 256, 269, 283, 289, 294, 296, 328, 329, 354, 371, 374, 387, 409, 412, 427, 446, 459, 464, 476, 478, 493, 520, 529, 534, 552, 733, 747, 772, 799, 800, 815, 816, 822, 862, 867, 922, 926], "ζ = 1/2*": [47, 63, 81, 96, 117, 119, 133, 133, 152, 158, 166, 189, 196, 199, 200, 208, 224, 227, 233, 236, 245, 247, 260, 261, 265, 275, 289, 303, 312, 322, 331, 349, 361, 378, 393, 399, 399, 430, 433, 467, 468, 471, 478, 500, 521, 529, 531, 561, 732, 746, 766, 798, 803, 812, 820, 825, 843, 897, 922, 930], "ζ = 1": [58, 83, 83, 89, 110, 131, 142, 143, 168, 177, 178, 188, 193, 200, 208, 210, 214, 231, 238, 241, 242, 249, 249, 255, 257, 258, 309, 316, 317, 324, 341, 344, 358, 370, 374, 378, 405, 410, 439, 465, 466, 472, 486, 504, 519, 529, 539, 567, 733, 745, 758, 800, 808, 810, 823, 824, 839, 913, 922, 933]}, "(0, ζ, 0)": {"ζ = 0": [0, 0, 0, 91, 111, 119, 120, 139, 145, 160, 172, 174, 196, 204, 204, 211, 215, 232, 233, 235, 244, 248, 249, 250, 269, 283, 289, 291, 296, 328, 329, 371, 371, 376, 378, 409, 412, 441, 453, 459, 464, 466, 478, 504, 509, 534, 551, 552, 720, 734, 747, 772, 800, 810, 816, 840, 862, 891, 926, 945], "ζ = 1/2*": [47, 77, 89, 104, 108, 126, 128, 133, 151, 159, 159, 189, 194, 198, 201, 212, 218, 223, 227, 231, 241, 243, 248, 258, 272, 288, 297, 311, 316, 318, 330, 348, 361, 373, 384, 391, 406, 431, 446, 462, 467, 474, 477, 505, 517, 531, 539, 566, 732, 734, 747, 785, 803, 811, 815, 840, 851, 900, 925, 942], "ζ = 1": [58, 83, 83, 89, 110, 131, 142, 143, 168, 177, 178, 188, 193, 200, 208, 210, 214, 231, 238, 241, 242, 249, 249, 255, 257, 258, 309, 316, 317, 324, 341, 344, 358, 370, 374, 378, 405, 410, 439, 465, 466, 472, 486, 504, 519, 529, 539, 567, 733, 745, 758, 800, 808, 810, 823, 824, 839, 913, 922, 933]}, "(0, 0, ζ)": {"ζ = 0": [0, 0, 0, 91, 111, 119, 120, 139, 146, 160, 171, 174, 196, 199, 204, 214, 223, 224, 233, 237, 244, 248, 249, 250, 269, 283, 289, 296, 311, 328, 329, 354, 371, 374, 383, 409, 412, 427, 456, 459, 464, 478, 493, 504, 520, 534, 535, 552, 728, 733, 747, 772, 800, 816, 822, 835, 862, 890, 922, 926], "ζ = 1/4*": [52, 54, 103, 116, 118, 131, 142, 143, 148, 166, 169, 177, 184, 186, 195, 208, 219, 220, 231, 233, 238, 250, 258, 260, 263, 278, 284, 299, 322, 325, 327, 352, 371, 375, 386, 397, 403, 425, 447, 450, 476, 478, 501, 506, 524, 530, 537, 552, 728, 733, 752, 770, 800, 810, 824, 842, 865, 900, 918, 922], "ζ = 1/2": [92, 92, 116, 116, 124, 124, 139, 139, 171, 171, 177, 177, 194, 194, 201, 201, 215, 215, 234, 234, 243, 243, 250, 250, 272, 272, 297, 297, 311, 311, 341, 341, 374, 374, 386, 386, 413, 413, 441, 441, 480, 480, 505, 505, 532, 532, 543, 543, 730, 730, 762, 762, 804, 804, 830, 830, 896, 896, 914, 914]}}, "density_of_states": {"bin_width_cm-1": 50, "percent_of_modes": [0, 4, 9, 10, 13, 9, 7, 7, 6, 7, 6, 2, 0, 0, 4, 3, 6, 3, 4]}, "mean_frequency_cm-1": 399, "mean_frequency_by_element_cm-1": {"Na": 188, "Cr": 309, "Ge": 304, "O": 482}, "debye_temperature_of_the_mean_frequency_K": 766, "widest_gap_cm-1": 152, "branch_groups": [{"branches": 48, "range_cm-1": [0, 568], "kinetic_energy_percent": {"O": 53, "Ge": 23, "Na": 12, "Cr": 12}}, {"branches": 12, "range_cm-1": [720, 945], "kinetic_energy_percent": {"O": 90}}], "zero_point_energy_meV_per_atom": 74.3, "vibrational_free_energy_meV_per_atom": {"50 K": 74, "100 K": 73, "200 K": 65, "298 K": 50, "600 K": -30, "1000 K": -191}, "vibrational_entropy_J_per_K_mol_atoms": {"50 K": 0.8, "100 K": 3.9, "200 K": 11.3, "298 K": 17.8, "600 K": 32.3, "1000 K": 44.3}, "isochoric_heat_capacity_J_per_K_mol_atoms": {"50 K": 2.2, "100 K": 7.2, "200 K": 14.3, "298 K": 18.2, "600 K": 22.6, "1000 K": 24.0}, "isochoric_specific_heat_at_298_K_J_per_g_K": 0.574, "mean_on_site_force_constant_N_per_m": {"Na": 52, "Cr": 344, "Ge": 591, "O": 279}, "rms_displacement_along_one_axis_at_298_K_Å": {"Na": 0.112, "Cr": 0.061, "Ge": 0.065, "O": 0.087}, "rms_displacement_along_one_axis_at_0_K_Å": {"Na": 0.065, "Cr": 0.036, "Ge": 0.035, "O": 0.056}, "rms_displacement_by_axis_at_298_K_Å": {"Na": {"a": 0.13, "b": 0.099, "c": 0.115}, "Cr": {"a": 0.06, "b": 0.062, "c": 0.063}, "Ge": {"a": 0.062, "b": 0.067, "c": 0.067}, "O": {"a": 0.081, "b": 0.091, "c": 0.087}}}, "structure": {"cell": {"a": 9.94, "b": 8.828, "c": 5.461, "beta": 107.35}, "sites": [["Na", "4e", 0, 0.1955, 0.25], ["Cr", "4e", 0, 0.588, 0.25], ["Ge", "8f", 0.2097, 0.0967, 0.772], ["O", "8f", 0.1055, 0.4176, 0.1285], ["O", "8f", 0.1369, 0.0167, 0.9975], ["O", "8f", 0.1394, 0.2739, 0.6849]], "relaxed_in": "r²SCAN+U (U = 1 eV on Cr)", "starting_structure": "a measured one from the Crystallography Open Database"}, "ground_state": {"method": "r²SCAN+U", "program": "dft", "energy_above_hull_meV_per_atom": 0, "magnetic_order": "ferromagnetic", "kind_of_order_is_decided_in_this_method": false}, "notes_on_the_results": {"notes": ["The zone's boundary is listed only where a wave doubles the cell. The softest mode there has 60% of its kinetic energy on O, 23% on Ge and 10% on Cr. O moves furthest.", "The forces are those of its calculated ferromagnetic order at 0 K.", "The remaining notes are on the crystal's structure and ground state.", "The magnetic order is undecided, since the lowest states are too close to rank with confidence.", "The gap depends on the order: in r²SCAN+U and on the same k-points, another state, with opposed spins and no net moment, has a gap that is 0.12 eV wider."]}, "run_times": {"this_property": ["r²SCAN+U single point, 141 runs (spin-polarised): from 17 s (20 atoms, 96 k-points) to 70 s (40 atoms, 48 k-points) on 16 vCPUs, summing to 1.8 h.", "PBEsol+U single point (20 atoms, 45 k-points, spin-polarised): 15 s on 4 vCPUs (AMD EPYC).", "PBEsol+U single point (20 atoms, 168 k-points, spin-polarised): 14 s on 16 vCPUs (AMD EPYC).", "PBEsol+U relaxation (20 atoms, 45 k-points, spin-polarised, 5 steps): 11 s on 16 vCPUs (AMD EPYC).", "PBEsol+U single point with band energies, 3 runs (20 atoms, 168 k-points, spin-polarised): from 17 s (bands at 34 k-points) to 21 s (bands at 107 k-points) on 16 vCPUs (AMD EPYC), summing to 57 s.", "PBEsol+U DFPT permittivity and Born charges with their ground state (20 atoms, 60 k-points, further k-points of its own for the field's response, spin-polarised): 50 s on 16 vCPUs (AMD EPYC).", "phonopy, phonon spectrum and thermal properties from given force constants (20 atoms): 6 s on 4 vCPUs (AMD EPYC).", "phonopy, phonon density of states from given force constants (20 atoms): 3 s on 4 vCPUs (AMD EPYC).", "phonopy, phonon dispersion from given force constants (20 atoms): 2 s on 4 vCPUs (AMD EPYC).", "Together these used 30 vCPU-hours."]}}